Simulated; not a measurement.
{"fragment": "CHC", "formula": "C2H", "face": "η₂-CuAl(001)", "about": "Part of a network of reactions for the thermal atomic layer deposition of CuAl on itself. The slab was cut from the crystal at rev-vdW-DF2's lattice (a = 12.064, b = 4.085, c = 6.914 Å), and is 11.3 Å thick, with its lowest 70% of atoms held and Al and Cu outermost. That cell is monoclinic, with β = 124.9°. In rev-vdW-DF2 it had the lowest surface energy of 43 endings of 6 low-index faces that aren't polar, each in its smallest cell, at chemical potentials midway between those of the film's equilibria with its two neighbouring solids. In rev-vdW-DF2's tests of this slab with Cl, CO and an adatom, a finer k-mesh than the energies' moved an energy of adsorption by up to 0.02 eV (1.6%), a wider cell (where the site was the same) by 0.01 eV (1.1%), and more held layers by 0.05 eV (3.6%), where the percentages are of those energies' mean size. The film is taken to be this form of the crystal, though it may grow in another, or be amorphous.", "method": "Plane-wave PAW DFT. rev-vdW-DF2 made the structures and vibrations, from starts that learned potentials proposed, and r²SCAN+rVV10, optB88-vdW and RPBE are single points on those structures. optB88-vdW is close kin to rev-vdW-DF2, so their agreement shows little, and RPBE has no dispersion, so it binds large fragments too weakly. A star marks what is adsorbed. Each fragment is alone in its cell on a clean face, where a film that grows is crowded and rough. Energies are electronic, with no zero-point energy unless they say so. The slab is Al60Cu55, with its lowest 80 atoms held, in a cell of 1.23 nm² by 27.5 Å, with a dipole correction. Its k-mesh is 2×2 shifted for structures and 3×3 shifted for energies, which are extrapolated from a Gaussian smearing of 0.2 eV. Each energy had a search for lower electronic states. rev-vdW-DF2's also tested for a magnet, and the other methods have spin only where it found one. Free molecules and solids were relaxed in rev-vdW-DF2 too, in cells and meshes of their own, and each method has one cutoff for them and the slab. Atoms count as bonded within 1.22 times the sum of their covalent radii plus 0.1 Å, and hollows of different stacking aren't told apart. Wavenumbers are with the slab held still, so by the reduced mass the stretch of a bond to one of its atoms is too low, by up to about half where that atom is much the lighter.", "search": "The learned potential PET-MAD relaxed 40 starts, which were made by docking it at random sites. It then tried 16 changes to the lowest. Another learned potential relaxed 96 more starts. DFT relaxed 5 of the proposed structures.", "known_errors": ["Against 9 binding energies of H, O and small molecules on Ru, Rh and Ir, derived from measurements, the mean absolute error was 0.33 eV (29% of the mean size) in rev-vdW-DF2, 0.49 (43%) in r²SCAN+rVV10, 0.33 (29%) in optB88-vdW and 0.29 (25%) in RPBE. In rev-vdW-DF2, all of them were too strong. RPBE's error is mostly that of NH₃ and two alkanes, which it binds too weakly or not at all. In rev-vdW-DF2, 7 differences between them of over 0.2 eV (0.61 on average) were 25% off, and 100% had the right sign. So rev-vdW-DF2 missed our pass mark (0.2 eV and 25%, with differences under 50% off and 85% right in sign). Trends between faces are barely tested. No measured case had a halogen, a precursor or a large ligand, or was on Mo or a compound.", "A random 75 early fragments were searched again, about three times as hard and from another seed. In rev-vdW-DF2 that found a state over 0.1 eV lower (3% of a mean formation energy) in 6 of them, by at most 0.8 eV. The larger ones among them had had about 50 to 65 starts on PET-MAD, where later ones have 112."], "formation_energy_eV": {"reaction": "2 CH4(g) → CHC* + 3.5 H2(g)", "rev-vdW-DF2": 3.58, "r²SCAN+rVV10": 3.97, "optB88-vdW": 3.42, "RPBE": 4.03, "range": "0.61 eV, 16% of their mean size (0.55 eV without RPBE)", "signs": "agree"}, "in_rev-vdW-DF2": {"bonded": "C to 2 Al; C to 1 Al", "bonds_to_the_slab_Å": {"C1–Al(s)": [2.0, 2.45], "C2–Al(s)": [2.21]}, "own_bonds_Å": {"C1–C2": 1.25, "C2–H3": 1.08}, "bader_charge_e": -1.06, "bader_charges_e": {"C1": -0.66, "C2": -0.55, "H3": 0.15}, "work_function_eV": {"clean": 4.09, "with_it": 3.99}, "largest_move_of_a_slab_atom_Å": 0.43, "wavenumbers_cm-1": "110 199 275 301 349 561 610 1789 3254", "poses_and_their_eV_above_it_on_the_structures_mesh": [["C to 2 Al; C to 1 Al", 0.0], ["C to 1 Al and 2 Cu; C to 1 Al and 1 Cu", 0.05], ["C to 3 Al and 2 Cu; C to 2 Al", 0.06], ["C to 1 Al", 0.14], ["C to 2 Al and 2 Cu; C to 1 Al and 1 Cu", 0.19]], "structure_Å": "C1 0.00 0.00 1.61; C2 1.04 0.39 2.19; H3 1.67 0.60 3.04; Al(s) 1.80 0.84 0.16; Al(s) -1.30 -0.65 0.24"}, "run_times": ["a search for a fragment's poses with the learned potential PET-MAD (118 atoms): 316 s on 16 vCPUs (Intel Xeon).", "relaxations with a learned potential, and not DFT (118 atoms): 11 s on one shared H100.", "rev-vdW-DF2 relaxation of a slab, 6 runs (115 to 118 atoms): 100 to 160 s each on 16 vCPUs (AMD EPYC, Intel Xeon).", "rev-vdW-DF2 single point on a slab, with a search for lower electronic states, 4 runs (115 to 118 atoms): 61 to 696 s each on 16 vCPUs (AMD EPYC, Intel Xeon).", "r²SCAN+rVV10 single point on a slab, with a search for lower electronic states, 2 runs (115 to 118 atoms): 171 to 260 s each on 16 vCPUs (AMD EPYC).", "optB88-vdW single point on a slab, with a search for lower electronic states, 2 runs (115 to 118 atoms): 190 to 266 s each on 16 vCPUs (Intel Xeon).", "RPBE single point on a slab, with a search for lower electronic states, 2 runs (115 to 118 atoms): 43 to 60 s each on 16 vCPUs (AMD EPYC).", "rev-vdW-DF2 force constants of an adsorbate by finite differences in the DFT code (118 atoms): 403 s on 16 vCPUs (AMD EPYC)."]}